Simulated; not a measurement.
{"formula": "V5Ir4Pd", "space_group": "P4/mmm", "property": "Bader charges", "method": {"name": "r²SCAN, with Bader's analysis of the density", "program": "our DFT code", "known_error": "In our tests on over 100 crystals, our DFT code's and VASP's mean charges of an element differed by 0.01 e in the median, and by about 0.3 e at most, in perchlorates, where our DFT code's match a calculation with all the electrons."}, "notes": ["Sites are numbered by element in the order of the structure's list, and are given only where an element's atoms differ by 0.05 e or more.", "A Bader charge is not an oxidation state: in a salt it's usually smaller, and in an alloy it also counts how the atoms share the space.", "Our own script averages the atoms' charges, and gives any maximum of the density on a bond between two like atoms of a non-metal or metalloid to those atoms.", "Electrons between the atoms, as in an electride, count as an atom's unless the density has a maximum there.", "The values leave out spin–orbit coupling.", "The remaining notes are on the crystal's structure and ground state.", "r²SCAN can give a metal moments that are too large, or that the real one lacks, and can choose the wrong order."], "values": {"mean_charges_e": {"V": 1.14, "Ir": -1.19, "Pd": -0.93}, "charges_of_unlike_sites_e": {"V1": 1.18, "V2": 1.17, "V3": 1.08}, "mean_basin_volumes_Å3": {"V": 9.5, "Ir": 18.1, "Pd": 17.8}}, "structure": {"cell": {"a": 2.733, "c": 18.434}, "sites": [["V", "1a", 0, 0, 0], ["V", "2g", 0, 0, 0.1981], ["V", "2g", 0, 0, 0.3947], ["Ir", "2h", 0.5, 0.5, 0.0986], ["Ir", "2h", 0.5, 0.5, 0.2967], ["Pd", "1d", 0.5, 0.5, 0.5]], "relaxed_in": "r²SCAN", "starting_structure": "a calculated one from the Alexandria database"}, "ground_state": {"method": "r²SCAN", "program": "our DFT code", "energy_above_hull_meV_per_atom": 66, "magnetic_order": "antiferromagnetic"}, "run_times": {"this_property": ["Our DFT code, r²SCAN single point with Bader charges (20 atoms, 392 k-points, spin-polarised): 99 s on 16 vCPUs (Intel Xeon)."]}}